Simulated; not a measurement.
{"formula": "Zn4Se3S", "space_group": "R3m", "property": "electronic permittivity and Born charges", "method": {"name": "HSE06 perturbation theory, with the ions held, on the structure from r²SCAN", "program": "dft", "known_error": "In our tests of HSE06 on 19 crystals without moments, the electronic permittivity was typically 2% from the measured one, and at worst 35% too low."}, "notes": ["Those differ slightly, which adds to the error of any difference between the runs, and can by itself fail a check.", "The indices and the reflectance, at normal incidence, hold well below the gap and above the vibrations, and the polarisability is by Clausius and Mossotti's relation. A single permittivity is a mean over directions, and the single index and the reflectance follow from the mean electronic permittivity. The principal indices are listed lowest first, and the birefringence is their spread.", "Tensors have x along a and y in the plane of a and b, and a Born tensor is that of the atom at its site's listed position, with a row for each direction of the field. An element's sites are numbered in the structure's order.", "The structure's stability wasn't tested in HSE06.", "The remaining notes are on the crystal's structure and ground state.", "The gap in r²SCAN is typically 20 to 30% too narrow, by our tests."], "caution": "Some of these results are doubtful; see the notes after them.", "values": {"electronic_permittivity": 5.82, "refractive_index": 2.41, "principal_refractive_indices": [2.408, 2.413, 2.413], "birefringence": 0.006, "reflectance_below_the_gap": 0.171, "electronic_polarisability_Å3_per_formula_unit": 25.8, "electronic_permittivity_tensor": [[5.82, 0, 0], [0, 5.82, 0], [0, 0, 5.8]], "born_charges_e": [{"site": "Zn1", "mean": 2.04}, {"site": "Zn2", "mean": 2.0, "tensor": [[2.01, 0, 0], [0, 2.01, 0], [0, 0, 1.98]]}, {"site": "Zn3", "mean": 1.99, "tensor": [[2.0, 0, 0], [0, 2.0, 0], [0, 0, 1.97]]}, {"site": "Zn4", "mean": 2.13, "tensor": [[2.1, 0, 0], [0, 2.1, 0], [0, 0, 2.2]]}, {"site": "Se1", "mean": -1.99, "tensor": [[-2.0, 0, 0], [0, -2.0, 0], [0, 0, -1.97]]}, {"site": "Se2", "mean": -1.99, "tensor": [[-2.01, 0, 0], [0, -2.01, 0], [0, 0, -1.97]]}, {"site": "Se3", "mean": -1.99}, {"site": "S", "mean": -2.2, "tensor": [[-2.17, 0, 0], [0, -2.17, 0], [0, 0, -2.27]]}]}, "structure": {"cell": {"a": 3.957, "c": 38.791}, "sites": [["Zn", "3a", 0, 0, 0], ["Zn", "3a", 0, 0, 0.2482], ["Zn", "3a", 0, 0, 0.4966], ["Zn", "3a", 0, 0, 0.7448], ["Se", "3a", 0, 0, 0.3114], ["Se", "3a", 0, 0, 0.5598], ["Se", "3a", 0, 0, 0.8081], ["S", "3a", 0, 0, 0.0602]], "relaxed_in": "r²SCAN", "starting_structure": "a calculated one from the Alexandria database"}, "ground_state": {"method": "r²SCAN", "program": "dft", "energy_above_hull_meV_per_atom": 9, "magnetic_order": "none"}, "notes_on_the_results": {"notes": ["The field's k-mesh was a little too coarse. So HSE06's response is corrected by two thirds of the change that r²SCAN shows from that mesh to a converged one, since HSE06's electronic permittivity changed by about that share in our tests. Uncorrected, the mean electronic permittivity is 5.77."]}, "run_times": {"this_property": ["HSE06 single point (8 atoms, 25 k-points): 12 s on 16 vCPUs (AMD EPYC).", "HSE06 DFPT permittivity and Born charges with their ground state (8 atoms, 25 k-points): 4.1 min on 16 vCPUs (AMD EPYC).", "HSE06 DFPT permittivity and Born charges with their ground state (8 atoms, 98 k-points): 14 min on 32 vCPUs (AMD EPYC).", "r²SCAN DFPT permittivity and Born charges with their ground state (8 atoms, 25 k-points): 53 s on 4 vCPUs (AMD EPYC).", "r²SCAN DFPT permittivity and Born charges with their ground state (8 atoms, 98 k-points): 82 s on 16 vCPUs (AMD EPYC).", "r²SCAN DFPT permittivity and Born charges with their ground state (8 atoms, 100 k-points, further k-points of its own for the field's response): 20 s on 16 vCPUs (AMD EPYC).", "Together these used 9.1 vCPU-hours."]}}